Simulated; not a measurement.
{"formula": "LaScF6", "space_group": "Fm-3m", "property": "lattice thermal conductivity", "of": {"temperature_K": 600}, "method": {"name": "the phonons' Boltzmann equation with three-phonon, four-phonon and isotope scattering, and wave-like tunnelling between branches, on forces from r²SCAN", "program": "The DFT code, phono3py 4.13 and FourPhonon 1.3, with our own scripts for the force constants", "known_error": "In our tests near 300 K, some in PBEsol, crystals that were too anharmonic for this method or had imaginary modes came out at 0.3 to 4 times the measured value."}, "notes": ["La and Sc are ordered here on sites with like surroundings, over which a real sample may mix them at random. The conductivity is the ordered model's. Scattering by disorder is left out, so the disordered alloy's may be several times lower, above all where it mixes unlike masses.", "Wavevectors q are in the reciprocal axes of the conventional cell.", "The remaining notes are on the crystal's structure and ground state.", "The gap of a halide in r²SCAN is typically 25 to 35% too narrow, by our tests."], "caution": "Some of these results are doubtful; see the notes after them.", "values": {"conductivity_W_per_m_K": null}, "structure": {"cell": {"a": 8.708}, "sites": [["La", "4a", 0, 0, 0], ["Sc", "4b", 0.5, 0.5, 0.5], ["F", "24e", 0.2682, 0, 0]], "relaxed_in": "r²SCAN", "starting_structure": "a calculated one from the Alexandria database"}, "ground_state": {"method": "r²SCAN", "program": "dft", "energy_above_hull_meV_per_atom": 98, "magnetic_order": "none"}, "notes_on_the_results": {"notes": ["The conductivity isn't settled, since at 600 K the calculated widths of its phonons are on average 73.2% of their frequencies, counting none as over 100%, and we trust this perturbation theory only up to 8%. Without four-phonon scattering, whose calculated rates are unsure once they are so high, the mean width would be 31.8%. The fitted force constants give no imaginary phonon.", "The solution itself came to 0.49 W/(m K), as a mean over directions. That and the figures below may be far off, and count as no values. In our tests, crystals that were too anharmonic mostly came out at 0.4 to 0.9 times their measured conductivities, but CuI at 4 times. The force constants were fitted to the forces in 62 randomly displaced supercells, with Born charges found by perturbation theory with r²SCAN.", "The heat capacity is 1.93 MJ/(m³ K). In displacements as large as classical thermal motion's, the cubic forces are 28% of the harmonic ones. The strongest bonds set that figure, which says little of a loosely held atom. Over all the modes, most of which carry little heat, the phonons' widths are on average 73.2% of their frequencies, and would be 31.8% without four-phonon scattering. Four-phonon collisions make 54% of the scattering of those that carry the heat.", "Half of the heat is carried by phonons below 96 cm⁻¹, and nine tenths below 299, in a spectrum that reaches 604 and whose widest gap runs from 327 to 403. Half is carried by free paths of over 0.14 nm, in modes that hold 8.9% of the heat capacity. Half is carried by phonons that are faster than 3.0 km/s, and half by those that live longer than 0.05 ps. These medians follow whichever modes still carry the heat, so more scattering can raise them.", "By frequency, in steps of 50 cm⁻¹ from zero, the shares of the heat are 19, 33, 16, 9, 2, 11 and 5%, with 5% above 350. By branch, counted from the lowest at each wavevector, the first 6 carry 2, 14, 5, 10, 15 and 10%, and the other 18 together 46%.", "These are the 8 modes with the largest shares of the heat on this mesh of 1,331 wavevectors, each with its number of equivalent wavevectors, its frequency, speed and lifetime, and their joint share: branch 2 at q = (9/11, 1/11, 1/11), ×24, 42 cm⁻¹, 3.5 km/s, 0.25 ps, 2.1%; branch 2 at q = (7/11, 3/11, 1/11), ×48, 47 cm⁻¹, 4.8 km/s, 0.06 ps, 1.9%; branch 5 at q = (5/11, 3/11, 1/11), ×48, 80 cm⁻¹, 5.1 km/s, 0.05 ps, 1.9%; branch 2 at q = (7/11, 1/11, 1/11), ×24, 40 cm⁻¹, 3.7 km/s, 0.19 ps, 1.7%; branch 2 at q = (9/11, 3/11, 1/11), ×48, 49 cm⁻¹, 4.6 km/s, 0.05 ps, 1.5%; branch 6 at q = (3/11, 1/11, 1/11), ×24, 77 cm⁻¹, 6.0 km/s, 0.05 ps, 1.3%; branch 5 at q = (4/11, 2/11, 0), ×24, 57 cm⁻¹, 6.5 km/s, 0.04 ps, 1.2%; branch 4 at q = (10/11, 4/11, 2/11), ×48, 71 cm⁻¹, 5.3 km/s, 0.03 ps, 1.2%. The modes nearest Γ also stand for the longer waves that the mesh misses, so their shares, and those of the lowest frequencies, depend on the mesh. The four-phonon rates are sampled at random, so the lifetime and share of a mode that is scattered mostly that way can be far off.", "It would be 53% higher without four-phonon scattering, the same with one isotope of each element, and the same by relaxation times, which treat every collision as resisting the flow. Tunnelling between modes gives 84% of it, or 0.41 W/(m K), which is left out of the shares of the heat above. In grains of 100 nm, whose walls scatter every phonon, it is 0.49 W/(m K), or 100% as much. That includes 0.41 W/(m K) of tunnelling, which was calculated again with the walls' scattering added to the modes' widths. Of the heat in those grains, tunnelling aside, half is carried below 96 cm⁻¹ and nine tenths below 299, and the lowest three branches carry 20%. Tunnelling isn't calculated again for the mean values without four-phonon scattering and with one isotope of each element, but is held at 0.41 W/(m K).", "By the fitted force constants, the lowest optical mode at Γ is 7 cm⁻¹, with 100% of its kinetic energy on F; and the lowest mode of the waves that double the cell, at X, is 12 cm⁻¹, moving the atoms mostly across the wavevector, with 100% of its kinetic energy on F. Under 40 cm⁻¹ the fit can be off by tens of cm⁻¹, and can hide a weak instability. A mode can be low because its atoms are heavy, so these shares needn't show which atom is held most loosely.", "At 600 K its phonons are strongly damped. Heat then also shifts their frequencies, which is left out, and can change the value by a third or more.", "In its harmonic spectrum, by frozen waves, a mode at Γ or on the zone's boundary is too soft, beside the calculation's noise, to be sure of its frequency or that it's real."]}, "run_times": {"this_property": ["Drawing of randomly displaced supercells: 1 s on 4 vCPUs (Intel Xeon).", "r²SCAN single point, 64 runs: from 6 s (24 atoms, 4 k-points) to 43 s (40 atoms, 2×2×2 k-mesh) on 4 vCPUs (Intel Xeon), summing to 17 min.", "r²SCAN single point, 2 runs (40 atoms, 12 k-points): 14 to 18 s each on 16 vCPUs (Intel Xeon).", "r²SCAN DFPT permittivity and Born charges with their ground state (8 atoms, 4×4×4 k-mesh, further k-points of its own for the field's response): 17 s on 4 vCPUs (Intel Xeon).", "phono3py and FourPhonon, phonon Boltzmann transport with three-phonon scattering and randomly sampled four-phonon processes, after a fit of force constants to given forces (8 atoms, 1,331 three-phonon q-points): 58 s on 16 vCPUs (AMD EPYC).", "Together these used 94 vCPU-minutes."]}}